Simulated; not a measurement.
{"formula": "PbPtPuO6", "space_group": "P-31c", "property": "effective masses", "method": {"name": "r²SCAN without spin–orbit coupling or phonons, as the bare bands' conductivity masses, averaged over each edge's carriers at 300 K", "program": "The DFT code and BoltzTraP2 26.3.1"}, "notes": ["A carrier's mass is the harmonic mean over directions.", "The distance to the next band is the least at one k-point, among the states within 0.1 eV of the edge.", "Values are capped at 50 mₑ. A heavier mass is only rough, and the interpolation's noise can make it far too light.", "In reality an actinide's 5f bands are much changed by spin–orbit coupling and by correlation, which are left out, so the figures for any edge that is made of them are only a rough guide.", "Coordinates of k are in the reciprocal axes of the conventional cell.", "The remaining notes are on the crystal's structure and ground state.", "Where empty 5f levels set the gap, that in r²SCAN can be far narrower than a hybrid functional's, and we haven't tested it against measurement."], "caution": "Some of these results are doubtful; see the notes after them.", "values": {"electron_mass_mₑ": 11, "electron_masses_by_direction_mₑ": {"in the ab plane": 7.8, "along c": "over 50"}, "electron_density_of_states_mass_mₑ": 37, "effective_density_of_conduction_states_at_300_K_per_cm3": 5.6e+21, "conduction_bottom_at": "Γ", "distance_to_the_next_conduction_band_eV": 0.0, "hole_mass_mₑ": "over 50", "hole_masses_by_direction_mₑ": {"in the ab plane": "over 50", "along c": "over 50"}, "hole_density_of_states_mass_mₑ": 48, "effective_density_of_valence_states_at_300_K_per_cm3": 8.2e+21, "valence_top_at": "M", "distance_to_the_next_valence_band_eV": 0.0}, "structure": {"cell": {"a": 5.29, "c": 11.11}, "sites": [["Pb", "2b", 0, 0, 0], ["Pt", "2c", "1/3", "2/3", 0.25], ["Pu", "2d", "2/3", "1/3", 0.25], ["O", "12i", 0.0067, 0.362, 0.1482]], "relaxed_in": "r²SCAN", "starting_structure": "a calculated one from the Alexandria database"}, "ground_state": {"method": "r²SCAN", "program": "dft", "energy_above_hull_meV_per_atom": 182, "magnetic_order": "none"}, "notes_on_the_results": {"notes": ["The conduction band comes within 0.02 eV of its bottom at M too.", "Electrons, whose edge lies at Γ: 7.77 mₑ in the ab plane and 160 along c, with a harmonic mean of 11.4. Their band comes within 0.02 eV of that edge at M, where the gap counts as direct. Their density-of-states mass, with all bands and valleys, is 36.9 mₑ. Two bands meet at the edge, to within 5 meV.", "Holes, whose edge lies at M: 80 mₑ in the ab plane and 930 along c, with a harmonic mean of 120. Their density-of-states mass, with all bands and valleys, is 47.6 mₑ. At the edge's own wavevector, the next band lies 0.01 eV lower. Among the states within 0.1 eV of the edge, that vertical distance falls to zero.", "HSE06 puts the valence top near k = (0.4, 0.2, 0.33), so the holes' masses may differ from these.", "The gap of these bands, 1.10 eV, is well under HSE06's with spin–orbit coupling, 2.52, so their edges may be other states than the real ones, or have other shapes."], "on_the_method": {"known_error": "We have no test on bands as narrow as its electrons' and holes', whose masses depend strongly on the functional, and whose real carriers often hop as small polarons."}}, "run_times": {"this_property": ["r²SCAN single point with band energies, 2 runs (18 atoms, 48 k-points): 18 s (bands at 1 k-point) and 32 s (bands at 35 k-points) on 4 vCPUs (Intel Xeon).", "r²SCAN single point with band energies, 3 runs (18 atoms, 48 k-points): from 12 s (bands at 204 k-points) to 18 s (bands at 320 k-points) on 16 vCPUs (AMD EPYC), summing to 47 s.", "BoltzTraP2, band interpolation and Boltzmann transport (18 atoms, 9 bands, 203 irreducible k-points): 5 s on 4 vCPUs (Intel Xeon).", "Together these used 16 vCPU-minutes."]}}